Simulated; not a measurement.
{"formula": "VMnGa5", "space_group": "Cmmm", "property": "Bader charges", "method": {"name": "r²SCAN, with Bader's analysis of the density", "program": "our DFT code", "known_error": "In our tests on over 100 crystals, our DFT code's and VASP's mean charges of an element differed by 0.01 e in the median, and by about 0.3 e at most, in perchlorates, where our DFT code's match a calculation with all the electrons."}, "notes": ["Sites are numbered by element in the order of the structure's list, and are given only where an element's atoms differ by 0.05 e or more.", "A Bader charge is not an oxidation state: in a salt it's usually smaller, and in an alloy it also counts how the atoms share the space.", "Our own script averages the atoms' charges, and gives any maximum of the density on a bond between two like atoms of a non-metal or metalloid to those atoms.", "Electrons between the atoms, as in an electride, count as an atom's unless the density has a maximum there.", "The remaining notes are on the crystal's structure and ground state.", "r²SCAN can give a metal moments that are too large, or that the real one lacks, and can choose the wrong order."], "values": {"mean_charges_e": {"V": 0.74, "Mn": 0.32, "Ga": -0.21}, "charges_of_unlike_sites_e": {"Ga1": -0.16, "Ga2": -0.33, "Ga3": -0.2, "Ga4": -0.21}, "mean_basin_volumes_Å3": {"V": 11.2, "Mn": 12.2, "Ga": 16.3}}, "structure": {"cell": {"a": 12.538, "b": 12.514, "c": 2.676}, "sites": [["V", "4g", 0.1797, 0, 0], ["Mn", "4i", 0, 0.32, 0], ["Ga", "2c", 0.5, 0, 0.5], ["Ga", "2d", 0, 0, 0.5], ["Ga", "8q", 0.1171, 0.1785, 0.5], ["Ga", "8q", 0.1784, 0.3836, 0.5]], "relaxed_in": "r²SCAN", "starting_structure": "a calculated one from the Materials Project"}, "ground_state": {"method": "r²SCAN", "program": "our DFT code", "energy_above_hull_meV_per_atom": 27, "magnetic_order": "ferromagnetic"}, "run_times": {"this_property": ["Our DFT code, r²SCAN single point with Bader charges (14 atoms, 416 k-points, spin-polarised): 72 s on 16 vCPUs (Intel Xeon)."]}}